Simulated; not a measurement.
{"formula": "CrNbO4", "space_group": "Pbcn", "property": "magnetic ordering temperature, exchange couplings and magnons", "method": {"name": "r²SCAN linear response, with a classical Monte Carlo", "program": "The DFT code and UppASD 6.0.2", "known_error": "On insulators it came within a fifth of the measured ordering temperature for 10 of 16 in our first test, but within a quarter for only 3 of 11 in a second, where it gave 0.5 to 5 times the measured one."}, "notes": ["These values belong to the calculated collinear order, which may well not be the real one, and another order would have others.", "The spins are turned slightly, with all the electrons free to relax, and the energy is mapped on E = −Σ J e·e over pairs of unit vectors, so a positive J favours parallel spins.", "The response is on a k-mesh of 108 points, with 252 empty bands and a smearing of 0.05 eV.", "The response leaves out the U with which the crystal was relaxed.", "The model leaves out anisotropy, which can hold a collinear order against a small gain.", "The Curie–Weiss temperature is much rougher than an ordering temperature, and can have the wrong sign where couplings compete.", "A coupling's neighbours are the number of such pairs that an atom of its first site has, on average.", "With the same couplings, quantum spins S would have mean-field and Curie–Weiss temperatures (S + 1)/S times as large as these classical ones.", "For Cr, Mn, Fe and Ni, r²SCAN's couplings are about 1.1 to 1.7 times too strong (judging by Alaei et al., arXiv:2504.15764). Classical spins order too low, which partly hides that in the temperature.", "The remaining notes are on the crystal's structure and ground state.", "In our tests on oxides, the gap in r²SCAN with a U missed measured ones by 0.5 eV on average, and was about as often too wide as too narrow.", "r²SCAN+U can choose the wrong magnetic order, or give one to a crystal that really has none."], "caution": "Some of these results are doubtful; see the notes after them.", "values": {"neel_temperature_K": 31, "mean_field_temperature_K": 191, "curie_weiss_temperature_K": -194, "model_keeps_the_order": false, "magnon_bandwidth_meV": null, "mean_spins_with_what_they_induce_μB": {"Cr": 2.94}, "chief_couplings": [{"pair": "Cr–Cr", "distance_Å": 2.86, "neighbours": 2, "spins": "opposed", "J_meV": -24.1}, {"pair": "Cr–Cr", "distance_Å": 4.51, "neighbours": 2, "spins": "parallel", "J_meV": -0.26}, {"pair": "Cr–Cr", "distance_Å": 5.43, "neighbours": 4, "spins": "opposed", "J_meV": -0.3}]}, "structure": {"cell": {"a": 4.514, "b": 11.574, "c": 4.868}, "sites": [["Cr", "4c", 0, 0.0645, 0.25], ["Nb", "4c", 0, 0.3283, 0.25], ["O", "8d", 0.2289, 0.1899, 0.0768], ["O", "8d", 0.2425, 0.0612, 0.5836]], "relaxed_in": "r²SCAN+U (U = 1 eV on Cr)", "starting_structure": "a calculated one from the Materials Project"}, "ground_state": {"method": "r²SCAN+U", "program": "dft", "energy_above_hull_meV_per_atom": 0, "magnetic_order": "antiferromagnetic"}, "notes_on_the_results": {"notes": ["In this calculation it is an insulator.", "All of one atom's couplings add up to: Cr +49.1 meV. In such a sum each counts as positive where it favours this order. The model fades them out between 7 and 14 Å, and each sum is of the faded ones, though the chief couplings are given whole. In the model, parallel spins lie 50 meV per spin above this order, with the structure held.", "Cooled in UppASD, the model ends in a spiral or canted state, 0.07 meV per spin below this order. That gain is 0.3% of the cooled state's energy. In that state the Cr–Cr pairs at 4.51 Å that are parallel in this order have a mean cosine of −0.38, and the Cr–Cr pairs at 6.64 Å that are parallel in this order have a mean cosine of −0.38.", "In a classical Monte Carlo (UppASD) the cooled state orders at 31 K, against 191 K in mean field. That state isn't the collinear order that was calculated, but is nearly level with it and has no net moment either, so its temperatures are taken for the crystal's."]}, "run_times": {"this_property": ["r²SCAN single point (24 atoms, 60 k-points, spin-polarised, light settings): 27 s on 4 vCPUs (AMD EPYC).", "r²SCAN single point with exchange couplings (24 atoms, 108 k-points, spin-polarised): 7.6 min on 16 vCPUs (AMD EPYC).", "UppASD, classical Heisenberg Monte Carlo temperature scan with the model's ground state (4 spins and 376 couplings per cell, supercells of some thousands of spins): 60 s on 16 vCPUs (AMD EPYC).", "Together these used 2.3 vCPU-hours."]}}